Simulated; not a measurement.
{"formula": "Ag4SeS", "space_group": "P4mm", "property": "effective masses", "method": {"name": "r²SCAN without spin–orbit coupling or phonons, as the bare bands' conductivity masses, averaged over each edge's carriers at 300 K", "program": "The DFT code and BoltzTraP2 26.3.1", "known_error": "In our tests against HSE06 with spin–orbit coupling, r²SCAN's mean masses were 8% off for the electrons of 12 semiconductors and 13% off for the holes of nine, which were mostly too light."}, "notes": ["A carrier's mass is the harmonic mean over directions.", "The distance to the next band is the least at one k-point, among the states within 0.1 eV of the edge.", "Spin–orbit coupling splits a degenerate valence top, and can make the holes' density-of-states mass lighter.", "The remaining notes are on the crystal's structure and ground state.", "r²SCAN puts Cu's and Ag's filled d levels too high, so such a compound's gap is typically 0.6 to 1.1 eV too narrow, and can close."], "values": {"electron_mass_mₑ": 0.22, "electron_masses_by_direction_mₑ": {"in the ab plane": 0.16, "along c": 0.94}, "electron_density_of_states_mass_mₑ": 0.28, "effective_density_of_conduction_states_at_300_K_per_cm3": 3.7e+18, "conduction_bottom_at": "Γ", "distance_to_the_next_conduction_band_eV": 0.7, "hole_mass_mₑ": 0.5, "hole_masses_by_direction_mₑ": {"in the ab plane": 0.46, "along c": 0.62}, "hole_density_of_states_mass_mₑ": 0.87, "effective_density_of_valence_states_at_300_K_per_cm3": 2e+19, "valence_top_at": "Z", "distance_to_the_next_valence_band_eV": 0.0}, "structure": {"cell": {"a": 5.831, "c": 4.154}, "sites": [["Ag", "4d", 0.2517, 0.2517, 0], ["Se", "1a", 0, 0, 0.3566], ["S", "1b", 0.5, 0.5, 0.678]], "relaxed_in": "r²SCAN", "starting_structure": "a calculated one from the Open Quantum Materials Database"}, "ground_state": {"method": "r²SCAN", "program": "dft", "energy_above_hull_meV_per_atom": 16, "magnetic_order": "none"}, "notes_on_the_results": {"notes": ["Two bands meet at the valence top.", "The remaining notes are on the crystal's structure and ground state.", "The crystal's relaxation began in space group P1 with 6 atoms in the primitive cell, and ended within 0.03 Å of the higher symmetry of space group P4mm."]}, "run_times": {"this_property": ["r²SCAN single point with band energies, 5 runs (6 atoms, 160 k-points): from 10 s (bands at 176 k-points) to 16 s (bands at 320 k-points) on 16 vCPUs (AMD EPYC), summing to 70 s.", "BoltzTraP2, band interpolation and Boltzmann transport (6 atoms, 3 bands, 698 irreducible k-points): 11 s on 4 vCPUs (AMD EPYC).", "Together these used 19 vCPU-minutes."]}}